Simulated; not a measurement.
{"formula": "Ba2CoNbO6", "space_group": "I4/mmm", "property": "electric field gradients and quadrupole couplings", "method": {"name": "r²SCAN+U (U = 2.3 eV on Co)", "program": "dft", "known_error": "In our tests on 74 crystals, none a known magnet or with a U, 83 quadrupole couplings lay typically 10% from the measured ones, but small ones can be far off, and in four salts with nearly degenerate d orbitals Fe's Mössbauer splittings were mostly 1.6 to 3 times too large."}, "notes": ["The gradients are for atoms at rest. Vzz is the tensor's principal value of largest size. A coupling is the size of eQVzz/h, for the isotope's tabulated quadrupole moment Q (Stone, IAEA, INDC(NDS)-0833, 2021). A site's number counts its element's sites in the structure's order.", "The gradients are those of the magnetic state, whose order, uneven filling of the orbitals or slight distortion can give a site a gradient or an asymmetry that the structure's symmetry forbids. Where it makes a site's atoms differ, the largest is given. An NQR line leaves out the hyperfine field of that order, which would split it.", "The remaining notes are on the crystal's structure and ground state.", "In our tests on oxides, the gap in r²SCAN with a U missed measured ones by 0.5 eV on average, and was about as often too wide as too narrow.", "r²SCAN+U can choose the wrong magnetic order, or give one to a crystal that really has none.", "With a U, an order of the d orbitals can distort a crystal far more than it really does."], "caution": "The crystal's structure or ground state is in some doubt; see the notes after the results.", "structure": {"cell": {"a": 5.812, "c": 7.888}, "sites": [["Ba", "4d", 0, 0.5, 0.25], ["Co", "2a", 0, 0, 0], ["Nb", "2b", 0, 0, 0.5], ["O", "4e", 0, 0, 0.2416], ["O", "8h", 0.259, 0.259, 0]], "relaxed_in": "r²SCAN+U (U = 2.3 eV on Co)", "starting_structure": "a calculated one from the Materials Project"}, "values": {"sites": {"Ba": {"Vzz_1e21_V_per_m2": -0.86, "asymmetry": 0.01, "isotope": "137Ba", "quadrupole_coupling_size_MHz": 4.88, "highest_NQR_line_MHz": 2.44}, "Co": {"Vzz_1e21_V_per_m2": 11.4, "asymmetry": 0.0, "isotope": "59Co", "quadrupole_coupling_size_MHz": 116, "highest_NQR_line_MHz": 24.8}, "Nb": {"Vzz_1e21_V_per_m2": 8.13, "asymmetry": 0.01, "Vzz_axis": "along c (towards a neighbouring O)", "isotope": "93Nb", "quadrupole_coupling_size_MHz": 62.9, "highest_NQR_line_MHz": 10.5}, "O1": {"Vzz_1e21_V_per_m2": 4.26, "asymmetry": 0.0, "isotope": "17O", "quadrupole_coupling_size_MHz": 2.63, "highest_NQR_line_MHz": 0.79}, "O2": {"Vzz_1e21_V_per_m2": 3.1, "asymmetry": 0.66, "isotope": "17O", "quadrupole_coupling_size_MHz": 1.92, "highest_NQR_line_MHz": 0.537}}}, "ground_state": {"method": "r²SCAN+U", "program": "dft", "energy_above_hull_meV_per_atom": 27, "magnetic_order": "antiferromagnetic", "kind_of_order_is_decided_in_this_method": false}, "notes_on_the_results": {"notes": ["By Löwdin's projections, Nb's d orbitals hold 3.11 electrons, and dxy + dx²−y² − (dxz + dyz)/2 − dz² is +0.06, with z along the axis of Vzz. These counts move charge from anions to cations, so they compare only between sites with like neighbours, and to about 0.03 electron. A positive imbalance makes Vzz more positive, but uneven p orbitals, which aren't counted, often outweigh it.", "The remaining notes are on the crystal's structure and ground state.", "The crystal's relaxation began in space group Fm-3m with 10 atoms in the primitive cell, and didn't keep that symmetry.", "The crystal lies 27 meV per atom above another structure of this formula, one built by analogy with a form of Ba₂CrNbO₆, in space group P6_3/mmc.", "The electrons with a U may settle in several states, and this is the lowest that a search found in this cell."]}, "run_times": {"this_property": ["r²SCAN+U single point with electric field gradients (20 atoms, 192 k-points, spin-polarised): 26 s on 16 vCPUs (AMD EPYC).", "r²SCAN+U single point (20 atoms, 192 k-points, spin-polarised): 55 s on 16 vCPUs (AMD EPYC).", "Together these used 22 vCPU-minutes."]}}